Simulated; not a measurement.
{"formula": "SrCuSb", "space_group": "P6_3/mmc", "property": "electronic permittivity and Born charges", "method": {"name": "HSE06 perturbation theory, with the ions held, on the structure from r²SCAN+rVV10", "program": "dft", "known_error": "In our tests of HSE06 on 19 crystals without moments, the electronic permittivity was typically 2% from the measured one, and at worst 35% too low."}, "notes": ["The indices and the reflectance, at normal incidence, hold well below the gap and above the vibrations, and the polarisability is by Clausius and Mossotti's relation. A single permittivity is a mean over directions, and the single index and the reflectance follow from the mean electronic permittivity. The principal indices are listed lowest first, and the birefringence is their spread.", "Tensors have x along a and y in the plane of a and b, and a Born tensor is that of the atom at its site's listed position, with a row for each direction of the field.", "The structure's stability wasn't tested in HSE06."], "caution": "Some of these results are doubtful; see the notes after them.", "structure": {"cell": {"a": 4.494, "c": 8.806}, "sites": [["Sr", "2a", 0, 0, 0], ["Cu", "2c", "1/3", "2/3", 0.25], ["Sb", "2d", "1/3", "2/3", 0.75]], "relaxed_in": "r²SCAN+rVV10", "starting_structure": "a calculated one from the Materials Project"}, "values": {"electronic_permittivity": 11.1, "refractive_index": 3.33, "principal_refractive_indices": [3.019, 3.48, 3.48], "birefringence": 0.461, "reflectance_below_the_gap": 0.29, "electronic_polarisability_Å3_per_formula_unit": 14.2, "electronic_permittivity_tensor": [[12.1, 0, 0], [0, 12.1, 0], [0, 0, 9.11]], "born_charges_e": [{"site": "Sr", "mean": 2.47, "tensor": [[2.26, 0, 0], [0, 2.26, 0], [0, 0, 2.9]]}, {"site": "Cu", "mean": 0.4, "tensor": [[0.65, 0, 0], [0, 0.65, 0], [0, 0, -0.1]]}, {"site": "Sb", "mean": -2.87, "tensor": [[-2.9, 0, 0], [0, -2.9, 0], [0, 0, -2.8]]}]}, "ground_state": {"method": "r²SCAN+rVV10", "program": "dft", "energy_above_hull_meV_per_atom": 0, "magnetic_order": "none"}, "notes_on_the_results": {"notes": ["Where the gap without exact exchange is narrow or closed, as it is here, HSE06's electronic permittivity can be far off.", "Spin–orbit coupling closes the gap in r²SCAN+rVV10, so these values, which leave it out, may be far off.", "The remaining notes are on the crystal's structure and ground state.", "In r²SCAN+rVV10, a gap as narrow as this crystal's is often half the real one, or less."]}, "run_times": {"this_property": ["HSE06 single point (6 atoms, 75 k-points): 12 s on 16 vCPUs (AMD EPYC).", "HSE06 DFPT permittivity and Born charges with their ground state (6 atoms, 75 k-points, 864-point k-mesh for the field's response in a reduced basis, 18-point k-mesh for the exact exchange in that response): 11 min on 16 vCPUs (AMD EPYC).", "Together these used 2.9 vCPU-hours."]}}